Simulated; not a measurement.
{"formula": "Fr2Mg3S4", "space_group": "Ibam", "property": "relaxed structure and formation energy", "method": {"name": "r²SCAN+rVV10", "program": "dft", "known_error": "On compounds with a large volume per atom in our tests, it missed measured formation enthalpies by 0.06 eV per atom and volumes by 1.7% on average."}, "notes": ["A learned potential took the relaxation's first steps, and DFT finished it. No distortion of lower symmetry was looked for, except any that an order of spins or orbitals brings, so the crystal may be unstable against one.", "The values with spin–orbit coupling rest on a further run, with no atom moved. All the others leave it out.", "The hull is built from a list of measured and predicted phases of these elements, in the same method. Most of those were relaxed by a learned potential and then loosely by DFT, which in a few left the potential's cell as it was.", "A label such as Mg1 counts that element's sites, in the structure's order.", "Our list of phases has no other structure of this formula, so none was compared.", "Nearly all the compounds of Fr from which the hull is built are copies of like elements' compounds, so a missing competing phase is likelier than usual.", "Francium has no stable isotope, so this crystal is radioactive.", "The gap in r²SCAN+rVV10 is typically 20 to 30% too narrow, by our tests."], "structure": {"cell": {"a": 6.09, "b": 11.631, "c": 14.414}, "sites": [["Fr", "8j", 0.2349, 0.3806, 0], ["Mg", "4a", 0, 0, 0.25], ["Mg", "8g", 0, 0.2739, 0.25], ["S", "16k", 0.2174, 0.1348, 0.1561]], "relaxed_in": "r²SCAN+rVV10", "before_relaxation": {"source": "a guess, made by putting other elements into another crystal's structure, with its cell estimated from like compounds, by learned potentials and a fit to DFT's volumes", "space_group": "Ibam", "cell": {"a": 6.146, "b": 11.753, "c": 14.446}, "sites": [["Fr", "8j", 0.2371, 0.3815, 0], ["Mg", "4a", 0, 0, 0.25], ["Mg", "8g", 0, 0.2747, 0.25], ["S", "16k", 0.217, 0.135, 0.1548]]}}, "values": {"formation_energy_eV_per_atom": -1.608, "energy_above_hull_meV_per_atom": 0, "band_gap_eV": 3.81, "gap_is_direct": true, "least_direct_gap_eV": 3.81, "density_g_per_cm3": 4.21, "volume_Å3_per_atom": 28.36, "magnetic_order": "none", "formation_energy_with_spin_orbit_eV_per_atom": -1.609, "band_gap_with_spin_orbit_eV": 3.77, "least_direct_gap_with_spin_orbit_eV": 3.77, "dimensions_of_bonding": 3, "is_polar": false, "nearest_neighbours_Å": {"Mg–S": 2.43, "Fr–S": 3.64}, "neighbours": {"Fr": "8 S at 3.64 to 3.88 Å [FrS₈ cube]", "Mg1": "4 S at 2.46 Å [MgS₄ tetrahedron, angles 101 to 115°]", "Mg2": "4 S (2 at 2.43 and 2 at 2.49 Å) [MgS₄ tetrahedron, angles 99 to 128°]", "S": "3 Mg (1 at 2.43, 1 at 2.46 and 1 at 2.49 Å) and 4 Fr at 3.64 to 3.88 Å"}, "shortest_distances_of_other_pairs_Å": {"Mg–Mg": 3.1, "Fr–Fr": 3.99}, "lowest_mixture_of_other_formulas": [{"formula": "Fr2MgS2", "space_group": "Ibam", "share_of_atoms": 0.556, "formation_energy_eV_per_atom": -1.486, "structure_is_by_analogy": true}, {"formula": "MgS", "space_group": "Fm-3m", "share_of_atoms": 0.444, "formation_energy_eV_per_atom": -1.699, "structure_is_from": "the Materials Project"}], "energy_above_that_mixture_meV_per_atom": -28}, "notes_on_the_results": {"notes": ["Through its 4 S, Mg1 shares edges with 2 Mg, and corners with 4 Mg (Mg–S–Mg 111°). Through its 4 S, Mg2 shares edges with 3 Mg, and corners with 2 Mg (Mg–S–Mg 111°). That count leaves out Fr.", "The formation energy is relative to bcc Fr (a calculated form, as the solid has never been made), hcp Mg and orthorhombic S₈.", "The relaxed crystal is itself among the listed phases, one built by analogy with a form of Cs₂Zn₃S₄.", "No moments survive from a start with parallel spins.", "The band gap is direct, at Γ. The valence bands are as high at the zone-boundary point k = (0, 0, 1), to within 0.01 eV. Here k is in the reciprocal axes of the conventional cell."]}, "run_times": {"relaxation_and_ground_state": ["The learned potential PET-MAD, first guess at the structure, which DFT may not use (18 atoms): 11 s on 4 vCPUs (AMD EPYC).", "r²SCAN+rVV10 single point, 2 runs (18 atoms, 24 k-points): 46 s and 2.1 min (spin-polarised) on 4 vCPUs (Intel Xeon).", "r²SCAN+rVV10 single point (18 atoms, 80 k-points): 19 s on 16 vCPUs (Intel Xeon).", "r²SCAN+rVV10 relaxation (18 atoms, 24 k-points, 5 steps): 62 s on 16 vCPUs (Intel Xeon).", "r²SCAN+rVV10 single point with band energies, 2 runs (18 atoms, 24 k-points): 18 s (bands at 58 k-points) and 24 s (bands at 15 k-points) on 16 vCPUs.", "r²SCAN+rVV10+SOC single point with band energies (18 atoms, 24 k-points, bands at 9 k-points): 1.7 min on 16 vCPUs (Intel Xeon).", "Together these used 72 vCPU-minutes."]}}